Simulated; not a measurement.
{"formula": "ZrNI", "space_group": "R-3m", "property": "phonon spectrum", "method": {"name": "harmonic phonons by finite displacements in r²SCAN+rVV10", "program": "The DFT code for the forces and phonopy 4.13 for the interpolation, with our own scripts for the force constants and sums", "known_error": "In our tests of r²SCAN on insulators without moments, the highest optical frequency at Γ, without any longitudinal shift, was typically 1.3% from the measured one (91 crystals) and the entropy at 298 K 1.2% (62), with nine in ten within about 6 and 4%, but one soft polar mode was 30% too low."}, "notes": ["The force constants are from frozen waves at 4 distinct wavevectors, on a superlattice that is at least 7 Å across.", "The LO–TO splitting is from Born charges and ε∞ found by perturbation theory with r²SCAN.", "The optical frequencies at Γ are without the shift of the longitudinal modes.", "The sums over the modes are given whether or not the crystal survives to each temperature, and leave out anharmonicity and thermal expansion.", "An instability between the calculated wavevectors could be missed, as could a weak one to a uniform strain.", "The Debye temperature is that of a Debye spectrum with the same mean frequency, and can lie far from the usual one, which rests on the sound waves.", "The dispersion's lines are in the reciprocal axes of the conventional cell, and run from Γ up to the wave that doubles the primitive cell. A point with * is interpolated, which is least sure for the lowest branches, and can make a real mode imaginary. At ζ = 0 the longitudinal modes have their shift for that direction. On a superlattice under 10 Å across, a low mode with * can be off by half or more, as one was in our test of HfVGe.", "Wavevectors q are in the reciprocal axes of the conventional cell.", "The values leave out spin–orbit coupling.", "The remaining notes are on the crystal's structure and ground state.", "A real form can lie above another if it is made at high pressure or temperature. DFT can also misrank two forms, as r²SCAN puts rutile above anatase, and hcp Co above bcc.", "With spin–orbit coupling a gap in r²SCAN+rVV10 is usually too narrow, so it needn't be nearer the real one than the gap without."], "caution": "Some of these results are doubtful; see the notes after them.", "structure": {"cell": {"a": 3.724, "c": 31.555}, "sites": [["Zr", "6c", 0, 0, 0.207], ["N", "6c", 0, 0, 0.1392], ["I", "6c", 0, 0, 0.3899]], "relaxed_in": "r²SCAN+rVV10", "starting_structure": "a calculated one from the Materials Project"}, "values": {"has_imaginary_modes": false, "highest_frequency_cm-1": 666, "optical_frequencies_at_gamma_cm-1": [65, 65, 103, 103, 113, 166, 166, 170, 285, 438, 438, 528, 528, 576, 621], "highest_longitudinal_frequency_at_gamma_cm-1": 666, "frequencies_at_zone_boundary_cm-1": {"q = (0, 0, 3/2)": [13, 13, 31, 63, 63, 104, 104, 106, 166, 166, 179, 286, 439, 439, 528, 528, 576, 666], "q = (0, 1/2, 1)": [90, 94, 98, 103, 130, 135, 135, 175, 185, 191, 260, 290, 351, 458, 459, 531, 619, 653], "q = (1/2, 0, 1/2)": [92, 92, 100, 101, 130, 135, 136, 176, 185, 191, 261, 288, 351, 459, 460, 531, 619, 652]}, "dispersion_cm-1": {"(ζ, 0, 0)": {"ζ = 0": [0, 0, 0, 65, 65, 103, 111, 113, 166, 166, 170, 285, 438, 528, 528, 576, 579, 621], "ζ = 3/8*": [86, 89, 95, 101, 121, 128, 129, 163, 188, 194, 251, 280, 365, 464, 474, 530, 620, 655], "ζ = 3/4*": [69, 69, 80, 94, 109, 109, 117, 155, 173, 180, 238, 263, 397, 484, 501, 529, 623, 654], "ζ = 9/8*": [36, 40, 62, 69, 84, 100, 107, 130, 160, 171, 203, 275, 427, 504, 522, 528, 611, 639], "ζ = 3/2": [90, 94, 98, 103, 130, 135, 135, 175, 185, 191, 260, 290, 351, 458, 459, 531, 619, 653]}, "(ζ, ζ, 0)": {"ζ = 0": [0, 0, 0, 65, 65, 103, 111, 113, 166, 166, 170, 285, 438, 528, 528, 576, 579, 621], "ζ = 1/6*": [78, 82, 88, 99, 109, 114, 132, 155, 171, 195, 246, 258, 401, 475, 477, 539, 630, 645], "ζ = 1/4*": [97, 100, 104, 105, 121, 127, 159, 173, 178, 224, 258, 261, 397, 436, 445, 559, 618, 628], "ζ = 1/3*": [98, 100, 118, 118, 120, 122, 166, 167, 209, 238, 255, 255, 417, 417, 425, 590, 603, 603], "ζ = 1/2": [90, 94, 98, 103, 130, 135, 135, 175, 185, 191, 260, 290, 351, 458, 459, 531, 619, 653]}, "(0, 0, ζ)": {"ζ = 0": [0, 0, 0, 65, 65, 103, 103, 113, 166, 166, 178, 285, 438, 438, 528, 528, 576, 666], "ζ = 3/8*": [5, 5, 11, 65, 65, 103, 103, 112, 166, 166, 178, 285, 438, 438, 528, 528, 576, 666], "ζ = 3/4*": [9, 9, 21, 64, 64, 104, 104, 109, 166, 166, 179, 285, 438, 438, 528, 528, 576, 666], "ζ = 9/8*": [12, 12, 28, 64, 64, 104, 104, 107, 166, 166, 179, 286, 439, 439, 528, 528, 576, 666], "ζ = 3/2": [13, 13, 31, 63, 63, 104, 104, 106, 166, 166, 179, 286, 439, 439, 528, 528, 576, 666]}}, "density_of_states": {"bin_width_cm-1": 40, "percent_of_modes": [1, 5, 23, 13, 12, 4, 9, 1, 0, 3, 3, 6, 3, 5, 1, 7, 4]}, "mean_frequency_cm-1": 272, "mean_frequency_by_element_cm-1": {"Zr": 207, "N": 505, "I": 105}, "debye_temperature_of_the_mean_frequency_K": 523, "widest_gap_cm-1": 61, "branch_groups": [{"branches": 12, "range_cm-1": [0, 290], "kinetic_energy_percent": {"I": 50, "Zr": 48}}, {"branches": 6, "range_cm-1": [351, 666], "kinetic_energy_percent": {"N": 95}}], "zero_point_energy_meV_per_atom": 50.7, "vibrational_free_energy_meV_per_atom": {"50 K": 50, "100 K": 47, "200 K": 33, "298 K": 9, "600 K": -102, "1000 K": -307}, "vibrational_entropy_J_per_K_mol_atoms": {"50 K": 2.7, "100 K": 8.8, "200 K": 19.2, "298 K": 26.9, "600 K": 42.7, "1000 K": 55.0}, "isochoric_heat_capacity_J_per_K_mol_atoms": {"50 K": 5.7, "100 K": 11.9, "200 K": 17.9, "298 K": 20.9, "600 K": 23.7, "1000 K": 24.5}, "isochoric_specific_heat_at_298_K_J_per_g_K": 0.27, "mean_on_site_force_constant_N_per_m": {"Zr": 271, "N": 223, "I": 88}, "rms_displacement_along_one_axis_at_298_K_Å": {"Zr": 0.069, "N": 0.077, "I": 0.087}, "rms_displacement_along_one_axis_at_0_K_Å": {"Zr": 0.033, "N": 0.052, "I": 0.037}, "rms_displacement_by_axis_at_298_K_Å": {"Zr": {"c": 0.075, "perpendicular to c": 0.065}, "N": {"c": 0.08, "perpendicular to c": 0.076}, "I": {"c": 0.09, "perpendicular to c": 0.085}}}, "ground_state": {"method": "r²SCAN+rVV10", "program": "dft", "energy_above_hull_meV_per_atom": 13, "magnetic_order": "none"}, "notes_on_the_results": {"notes": ["The zone's boundary is listed only where a wave doubles the cell. The softest mode there has 54% of its kinetic energy on I and 40% on Zr, and moves the atoms mostly perpendicular to c.", "The displacements are rough, since they rest on long waves that slide layers, chains or molecules past one another.", "The remaining notes are on the crystal's structure and ground state.", "The crystal lies 13 meV per atom above another structure of this formula, one from the Materials Project in space group Pmmn.", "At its size, the gap in r²SCAN+rVV10 is typically 20 to 40% too narrow, by our tests, and can be under half the real one."]}, "run_times": {"this_property": ["r²SCAN+rVV10 single point (6 atoms, 512 k-points): 15 s on 4 vCPUs (AMD EPYC).", "r²SCAN+rVV10 single point, 22 runs: from 15 s (6 atoms, 512 k-points) to 30 s (12 atoms, 256 k-points) on 16 vCPUs (AMD EPYC), summing to 8.1 min.", "r²SCAN DFPT permittivity and Born charges with their ground state (6 atoms, 128 k-points, further k-points of its own for the field's response): 45 s on 4 vCPUs (AMD EPYC).", "phonopy, phonon spectrum and thermal properties from given force constants (6 atoms): 3 s on 4 vCPUs (AMD EPYC).", "phonopy, phonon density of states from given force constants (6 atoms): 3 s on 4 vCPUs (AMD EPYC).", "phonopy, phonon dispersion from given force constants (6 atoms): 3 s on 4 vCPUs (AMD EPYC).", "Together these used 2.2 vCPU-hours."]}}